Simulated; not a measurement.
{"formula": "NiV2S4", "space_group": "C2/m", "property": "magnetocrystalline anisotropy and orbital moments", "method": {"name": "r²SCAN with spin–orbit coupling, in the projected form, by second variation, summed by tetrahedra, without the spins' canting", "program": "dft", "known_error": "On 20 ferromagnetic metals in our tests, given their measured structures and orders, it had the measured easy direction for 16 and the anisotropy constant within a factor of two for 10, but another order can reverse its sign. r²SCAN has no unique form for spins that can tilt. On 60 random magnets with small cells, in the DFT code but with smearing, older PAW data and coarser k-meshes, the spin–orbit part in its multicollinear form, which we trust less, differed from the projected form's by a median of 21%, and had the other sign for 6."}, "notes": ["In the calculated order, spins are opposed in all of the Ni–V pairs at 2.95 Å and in none of the V–V pairs at 3.06 Å. The real crystal's pattern can be another.", "The anisotropy field is 2K/M, the magnetic hardness is √(K/μ₀M²), and the bound on the energy product is for a coercivity as large as that field.", "The anisotropy is for 0 K, and includes the dipolar energy. We haven't tested the orbital moments against measurements.", "An element's sites are numbered as they come in the structure.", "The remaining notes are on the crystal's structure and ground state.", "Without a U, r²SCAN can turn an insulating sulfide or selenide with moments into a metal, as r²SCAN did GaV₄S₈ in our tests, though most such metals had no gap in HSE06 either.", "r²SCAN can give a metal moments that are too large, or that the real one lacks, and can choose the wrong order."], "structure": {"cell": {"a": 12.391, "b": 3.44, "c": 5.863, "beta": 115.77}, "sites": [["Ni", "2a", 0, 0, 0], ["V", "4i", 0.2623, 0, 0.2965], ["S", "4i", 0.1158, 0, 0.4475], ["S", "4i", 0.3655, 0, 0.0216]], "relaxed_in": "r²SCAN", "starting_structure": "a calculated one from the Materials Project"}, "values": {"anisotropy_constant_MJ_per_m3": 0.16, "anisotropy_energy_meV_per_magnetic_atom": 0.036, "easy_axis": "[−0.03 0 1]", "hard_axis": "[0.98 0 1]", "direction_is_clear_of_the_k_point_error": true, "anisotropy_field_T": 1.9, "magnetic_hardness_parameter": 2.14, "bound_on_the_energy_product_kJ_per_m3": 9, "spin_magnetisation_T": 0.21, "orbital_moments_μB": {"spins along [−0.03 0 1]": {"Ni": 0.073, "V": -0.025}, "spins along b": {"Ni": 0.071, "V": -0.016}}}, "ground_state": {"method": "r²SCAN", "program": "dft", "energy_above_hull_meV_per_atom": 10, "magnetic_order": "ferrimagnetic"}, "notes_on_the_results": {"notes": ["Spin–orbit coupling is added to the collinear state by second variation. In r²SCAN the spin moments within atomic spheres are Ni −1.26, V 1.58, S1 −0.11, S2 −0.13 μB. The magnetic atoms are taken to be those of Ni and V.", "The easiest direction is [−0.03 0 1]. Spins along b cost 0.0365 meV per magnetic atom more, and along [0.98 0 1], the hardest, 0.0452. The barrier between the first two is K = 0.156 MJ/m³, to within about 0.003 from the k-points and how they are summed.", "In meV per magnetic atom, the energy along b less that along [−0.03 0 1] is made of +0.0386 from spin–orbit coupling in second variation with smearing, +0.0012 from removing the smearing and −0.0033 from the dipolar fields between the atoms (without a sample's shape). Half the change in each element's spin–orbit energy is Ni −0.0006, V +0.0338, S +0.0054. That splits what two elements cause together equally between them, and would add up to the first part if second order were exact.", "Orbital moments are means over a site's atoms, projected on orthogonalised (Löwdin) atomic orbitals, in second variation, and positive where parallel to the atom's spin.", "The dipolar part is summed over the spin density of the run without spin–orbit coupling. It leaves out each atom's field on itself, taking an atom to be all the points that lie nearest to it. With touching spheres as the atoms, it would be −0.0031 meV per magnetic atom, in place of −0.0033.", "In its projected form, r²SCAN sees the spin density only along the direction that is being tested, so a tilt of the spins away from that direction has no exchange field. Symmetry lets the spins cant when they lie along some of these directions. The projected form leaves out the energy of that canting, which can exceed the whole anisotropy, and reverse its sign.", "The finest k-mesh has 3,072 points. The directions' energies are summed on it by tetrahedra, which have no smearing but converge more slowly with the k-mesh. The density, the spin and orbital moments and the elements' shares have a Gaussian smearing of 0.1 eV. The PAW data and the cutoff, of 528 eV, are the defaults of the DFT code."]}, "run_times": {"this_property": ["r²SCAN single point (7 atoms, 384 k-points, spin-polarised): 30 s on 4 vCPUs (Intel Xeon).", "NumPy and SciPy, dipolar sum over the spin density: 5 s on 4 vCPUs (Intel Xeon).", "r²SCAN single point with force-theorem magnetic anisotropy, continued from the converged state, 2 runs (7 atoms, 384 k-points, spin-polarised): 52 s and 3.6 min (3,072-point k-mesh for the non-self-consistent bands) on 4 vCPUs (Intel Xeon).", "Together these used 20 vCPU-minutes."]}}